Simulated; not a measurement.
{"formula": "Ca3Cu2Zn2As4", "space_group": "P-3m1", "property": "point defect", "of": {"defect": "Cu on Zn's site"}, "method": {"name": "r²SCAN supercell at one k-point, searched from several starting structures in PBEsol, corrected for its size, and set against HSE06's band edges", "program": "VASP 6.6.1, with our DFT code for the band edges and the permittivity, and pydefect 0.10.1 for the correction"}, "notes": ["Charges from +1 to −3 were calculated, in a supercell of 77 atoms whose images lie 11.0 Å apart. There, at one mean-value k-point, away from Γ, VASP relaxed 15 defect structures with PBEsol, and then, with r²SCAN, the best at each charge that the defect held. A relaxation stops, often at its first step in the second functional, once it is predicted to gain under 4 meV more in the first or 8 meV in the second, and that gain is counted. One that runs out of steps may have up to 50 meV left. The size correction (after Kumagai and Oba) uses a static permittivity of 17 to 21 by axis, from our DFT code's perturbation theory with r²SCAN. That functional gives this crystal a direct gap of only 0.21 eV, so the permittivity is a rough one, from a coarse k-mesh that avoids the points of high symmetry.", "Where Cu has a partly filled d or f shell, its levels are less sure, since r²SCAN misplaces such a shell.", "Only the nearest neighbours are listed, so longer bonds may be left out."], "caution": "Some of these results are doubtful; see the notes after them.", "structure": {"cell": {"a": 4.155, "c": 14.911}, "sites": [["Ca", "1a", 0, 0, 0], ["Ca", "2c", 0, 0, 0.2661], ["Cu", "2d", "1/3", "2/3", 0.1347], ["Zn", "2d", "1/3", "2/3", 0.5616], ["As", "2d", "1/3", "2/3", 0.3876], ["As", "2d", "1/3", "2/3", 0.8669]], "relaxed_in": "r²SCAN", "starting_structure": "a calculated one from the Open Quantum Materials Database"}, "values": {"host_band_gap_eV": 0.67, "stable_charges": [0, -1], "transition_levels": [{"charges": "0/-1", "above_valence_band_eV": 0.01, "below_conduction_band_eV": 0.66, "kind": "shallow acceptor"}], "formation_energy_with_fermi_level_at_valence_band_top_eV": {"0": -0.26, "-1": -0.25}, "formation_energy_with_fermi_level_in_mid_gap_eV": -0.59, "growth_for_these_energies": {"favours_the_defect": "most", "chemical_potentials_from_elements_at_0_K_eV": {"Cu": -0.01, "Zn": -0.58}, "in_equilibrium_with": ["solid CaCuAs from the Materials Project", "solid Ca₂Cu₃As₄ from our own calculations", "solid CaCu₄As₂ (structure by analogy)"]}, "opposite_growth": {"chemical_potentials_from_elements_at_0_K_eV": {"Cu": -0.03, "Zn": -0.2}, "in_equilibrium_with": ["solid Ca₂CuZn₂As₃ (structure by analogy)", "solid Cu₃Zn (structure by analogy)", "solid Ca₂ZnAs₂ (structure by analogy)"], "adds_to_formation_energy_eV": 0.4}}, "ground_state": {"method": "r²SCAN", "program": "our DFT code", "energy_above_hull_meV_per_atom": 0, "magnetic_order": "none"}, "notes_on_the_results": {"notes": ["Its formation energy is below zero at every Fermi level, so either the crystal takes up this defect in bulk, or a competing phase that would limit it isn't listed.", "Aligned by the mean electrostatic potential, HSE06's valence-band top lies 0.24 eV below r²SCAN's, and its conduction-band bottom 0.21 eV above r²SCAN's, whose gap is 0.21 eV with the supercell's settings. Unless it is said below, a deep level stays put while those edges move, so its depth changes by that edge's shift.", "The level (0/−1) is shallow: no deeper state of its hole was found by a search that began in PBEsol, and a hydrogen-like model with a calculated band mass of 0.25 free-electron masses binds it by under 0.01 eV.", "At a charge of −1, it has 4 As at 2.48 to 2.63 Å and 3 Zn at 2.91 Å, where Zn had 4 As at 2.52 to 2.59 Å and 3 Zn at 3.02 Å.", "The remaining notes are on the crystal's structure and ground state.", "In r²SCAN, a gap as narrow as this crystal's is often half the real one, or less."], "on_the_method": {"known_error": "This sort of defect wasn't checked systematically, but donors' levels deeper than 0.1 eV were 0.4 eV from measured ones on average, and anion vacancies' 0.6 eV; formation energies were 0.5 eV off for Schottky and Frenkel pairs, nearly all in halides, and a like calculation of neutral oxygen vacancies was 0.8 eV off."}}, "run_times": {"this_property": ["Our DFT code, r²SCAN single point (11 atoms, 72 k-points): 8 s on 4 vCPUs (AMD EPYC).", "Our DFT code, HSE06 single point with band energies, 3 runs (11 atoms, 98 k-points): from 69 s (bands at 1 k-point) to 2.2 min (bands at 4 k-points) on 16 vCPUs (AMD EPYC), summing to 4.7 min.", "Our DFT code, r²SCAN single point with band energies (11 atoms, 98 k-points, bands at 4 k-points): 7 s on 4 vCPUs (AMD EPYC).", "Our DFT code, r²SCAN DFPT permittivity and Born charges with their ground state (11 atoms, 54 k-points): 3.0 min on 16 vCPUs (AMD EPYC).", "Our DFT code, r²SCAN DFPT Γ-point phonons with their ground state (11 atoms, 54 k-points): 8.1 min on 16 vCPUs (AMD EPYC).", "pydefect, finite-size charge corrections, 14 runs: 2 s each on 4 vCPUs (AMD EPYC), summing to 28 s.", "Its runs, timed or not, include those on the perfect crystal, and any on an element, but not those behind its hull of competing phases."]}}